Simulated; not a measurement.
{"formula": "CaAgVO4", "space_group": "Pnma", "property": "electronic permittivity and Born charges", "method": {"name": "HSE06 perturbation theory, with the ions held, on the structure from r²SCAN", "program": "dft", "known_error": "In our tests of HSE06 on 19 crystals without moments, the electronic permittivity was typically 2% from the measured one, and at worst 35% too low."}, "notes": ["The indices and the reflectance, at normal incidence, hold well below the gap and above the vibrations, and the polarisability is by Clausius and Mossotti's relation. A single permittivity is a mean over directions, and the single index and the reflectance follow from the mean electronic permittivity. The principal indices are listed lowest first, and the birefringence is their spread.", "Tensors have x along a and y in the plane of a and b, and a Born tensor is that of the atom at its site's listed position, with a row for each direction of the field. An element's sites are numbered in the structure's order.", "The structure's stability wasn't tested in HSE06.", "The remaining notes are on the crystal's structure and ground state.", "r²SCAN puts Cu's and Ag's filled d levels too high, so such a compound's gap is typically 0.8 to 1.5 eV too narrow, and can close."], "values": {"electronic_permittivity": 3.78, "refractive_index": 1.94, "principal_refractive_indices": [1.889, 1.92, 2.019], "birefringence": 0.13, "reflectance_below_the_gap": 0.103, "electronic_polarisability_Å3_per_formula_unit": 11.1, "electronic_permittivity_tensor": [[4.08, 0, 0], [0, 3.57, 0], [0, 0, 3.68]], "born_charges_e": [{"site": "Ag", "mean": 1.27, "tensor": [[1.5, 0, 0.1], [0, 1.02, 0], [0.14, 0, 1.3]]}, {"site": "Ca", "mean": 2.81, "tensor": [[2.51, 0, 0.36], [0, 2.94, 0], [-0.63, 0, 2.98]]}, {"site": "V", "mean": 3.84, "tensor": [[4.12, 0, 0.1], [0, 3.77, 0], [0.09, 0, 3.62]]}, {"site": "O1", "mean": -1.89, "tensor": [[-3.12, 0, 1.28], [0, -0.89, 0], [0.77, 0, -1.66]]}, {"site": "O2", "mean": -1.96, "tensor": [[-2.64, 0, -1.45], [0, -1.05, 0], [-0.96, 0, -2.18]]}, {"site": "O3", "mean": -2.04, "tensor": [[-1.19, -0.12, -0.12], [-0.12, -2.9, -0.86], [0, -0.93, -2.03]]}]}, "structure": {"cell": {"a": 7.035, "b": 5.896, "c": 9.346}, "sites": [["Ag", "4c", 0.2166, 0.25, 0.062], ["Ca", "4c", 0.4988, 0.25, 0.7651], ["V", "4c", 0.2417, 0.25, 0.3967], ["O", "4c", 0.0316, 0.25, 0.4844], ["O", "4c", 0.4191, 0.25, 0.5207], ["O", "8d", 0.2434, 0.509, 0.79]], "relaxed_in": "r²SCAN", "starting_structure": "a calculated one from the Materials Cloud three-dimensional crystals database, as copied in the data set Massive Atomic Diversity"}, "ground_state": {"method": "r²SCAN", "program": "dft", "energy_above_hull_meV_per_atom": 0, "magnetic_order": "none"}, "run_times": {"this_property": ["HSE06 single point (28 atoms, 18 k-points): 27 s on 16 vCPUs (AMD EPYC).", "HSE06 DFPT permittivity and Born charges with their ground state (28 atoms, 18 k-points): 10 min on 32 vCPUs (AMD EPYC).", "Together these used 5.6 vCPU-hours."]}}